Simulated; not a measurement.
{"fragment": "CCHCHCCHC", "formula": "C6H3", "face": "C54-TiSi₂(111)", "about": "Part of a network of reactions for the thermal atomic layer deposition of TiSi2 on itself. The slab was cut from the crystal at rev-vdW-DF2's lattice (a = 4.805, b = 8.267, c = 8.541 Å), and is 6.9 Å thick, with its lowest 42% of atoms held and Si outermost. In rev-vdW-DF2 it had the lowest surface energy of 26 endings of 9 low-index faces that aren't polar, each in its smallest cell, at chemical potentials midway between those of the film's equilibria with its two neighbouring solids. In rev-vdW-DF2's tests of this slab with Cl, CO and an adatom, a finer k-mesh than the energies' moved an energy of adsorption by up to 0.01 eV (1.1%), a wider cell (where the site was the same) by 0.006 eV (0.5%), and more held layers by 0.04 eV (3.5%), where the percentages are of those energies' mean size. The film is taken to be this form of the crystal, though it may grow in another, or be amorphous.", "method": "Plane-wave PAW DFT. rev-vdW-DF2 made the structures and vibrations, from starts that learned potentials proposed, and r²SCAN+rVV10, optB88-vdW and RPBE are single points on those structures. optB88-vdW is close kin to rev-vdW-DF2, so their agreement shows little, and RPBE has no dispersion, so it binds large fragments too weakly. A star marks what is adsorbed. Each fragment is alone in its cell on a clean face, where a film that grows is crowded and rough. Energies are electronic, with no zero-point energy unless they say so. The slab is Ti24Si48, with its lowest 30 atoms held, in a cell of 1.36 nm² by 22.5 Å, with a dipole correction. Its k-mesh is 2×2 shifted for structures and 3×3 for energies, which are extrapolated from a Gaussian smearing of 0.2 eV. Each energy had a search for lower electronic states. rev-vdW-DF2's also tested for a magnet, and the other methods have spin only where it found one. Free molecules and solids were relaxed in rev-vdW-DF2 too, in cells and meshes of their own, and each method has one cutoff for them and the slab. Atoms count as bonded within 1.22 times the sum of their covalent radii plus 0.1 Å, and hollows of different stacking aren't told apart. Wavenumbers are with the slab held still, so by the reduced mass the stretch of a bond to one of its atoms is too low, by up to about half where that atom is much the lighter.", "search": "The learned potential PET-MAD relaxed 112 starts, which were made by docking it at random sites. It then tried 96 changes to the lowest. Another learned potential relaxed 144 more starts. DFT relaxed 2 of the proposed structures.", "known_errors": ["Against 9 binding energies of H, O and small molecules on Ru, Rh and Ir, derived from measurements, the mean absolute error was 0.33 eV (29% of the mean size) in rev-vdW-DF2, 0.49 (43%) in r²SCAN+rVV10, 0.33 (29%) in optB88-vdW and 0.29 (25%) in RPBE. In rev-vdW-DF2, all of them were too strong. RPBE's error is mostly that of NH₃ and two alkanes, which it binds too weakly or not at all. In rev-vdW-DF2, 7 differences between them of over 0.2 eV (0.61 on average) were 25% off, and 100% had the right sign. So rev-vdW-DF2 missed our pass mark (0.2 eV and 25%, with differences under 50% off and 85% right in sign). Trends between faces are barely tested. No measured case had a halogen, a precursor or a large ligand, or was on Mo or a compound.", "A random 75 early fragments were searched again, about three times as hard and from another seed. In rev-vdW-DF2 that found a state over 0.1 eV lower (3% of a mean formation energy) in 6 of them, by at most 0.8 eV. The larger ones among them had had about 50 to 65 starts on PET-MAD, where later ones have 112."], "first_starts_that_became_something_else_on_PET-MAD": {"CHCCHCCHC*": 3, "cyclo[CCCHCCHCH]*": 2, "CHCCCHCHC*": 1, "cyclo[C(CHC)CCHCH]*": 1}, "formation_energy_eV": {"reaction": "6 CH4(g) → CCHCHCCHC* + 10.5 H2(g)", "rev-vdW-DF2": 7.34, "r²SCAN+rVV10": 8.4, "optB88-vdW": 7.45, "RPBE": 9.54, "range": "2.20 eV, 27% of their mean size (1.06 eV without RPBE)", "signs": "agree"}, "in_rev-vdW-DF2": {"bonded": "C to 2 Si and 2 Ti (×2); C to 1 Si and 1 Ti; C to 1 Ti (×2)", "bonds_to_the_slab_Å": {"C1–Si(s)": [1.91, 2.05], "C1–Ti(s)": [2.3, 2.34], "C4–Si(s)": [1.88], "C4–Ti(s)": [2.35], "C5–Ti(s)": [2.38], "C7–Ti(s)": [2.35], "C9–Si(s)": [1.94, 1.95], "C9–Ti(s)": [2.28, 2.29]}, "own_bonds_Å": {"C1–C2": 1.41, "C2–H3": 1.1, "C2–C4": 1.43, "C4–C5": 1.43, "C5–H6": 1.09, "C5–C7": 1.41, "C7–H8": 1.09, "C7–C9": 1.46}, "bader_charge_e": -4.08, "bader_charges_e": {"C1": -1.51, "C2": -0.06, "H3": 0.02, "C4": -0.81, "C5": -0.12, "H6": 0.05, "C7": -0.12, "H8": 0.05, "C9": -1.57}, "work_function_eV": {"clean": 4.68, "with_it": 4.41}, "d_band_centre_of_the_bonded_atoms_when_clean_eV": 1.08, "largest_move_of_a_slab_atom_Å": 0.77, "wavenumbers_cm-1": "181 223 279 315 383 421 439 448 502 530 574 633 749 791 828 866 1022 1110 1141 1178 1267 1330 1375 1397 2909 3038 3061", "poses_and_their_eV_above_it_on_the_structures_mesh": [["C to 2 Si and 2 Ti (×2); C to 1 Si and 1 Ti; C to 1 Ti (×2)", 0.0], ["C to 2 Si and 1 Ti; C to 1 Ti; C to 1 Si and 1 Ti; C to 2 Si and 2 Ti", 0.41]], "structure_Å": "C1 0.00 0.00 0.21; C2 1.22 0.22 0.89; H3 1.32 1.13 1.50; C4 2.40 -0.61 0.90; C5 3.60 -0.20 1.54; H6 3.67 0.66 2.21; C7 4.73 -0.99 1.20; H8 5.71 -0.78 1.63; C9 4.50 -2.04 0.23; Ti(s) 0.99 0.74 -1.77; Ti(s) -1.97 -0.07 -0.96; Si(s) -0.04 -1.67 -0.71; Si(s) -0.69 1.92 0.11; Ti(s) 3.91 -0.11 -0.82; Si(s) 2.58 -2.35 0.24; Ti(s) 4.11 -3.12 -1.76; Si(s) 6.03 -1.60 -0.89"}, "notes_on_the_results": {"doubts": ["It moves an atom of the slab by 0.77 Å, so it doesn't simply lie on the face as that was cut."]}, "run_times": ["a search for a fragment's poses with the learned potential PET-MAD (81 atoms): 622 s on 16 vCPUs (AMD EPYC).", "relaxations with a learned potential, and not DFT (81 atoms): 14 s on one shared H100.", "rev-vdW-DF2 relaxation of a slab, 3 runs (72 to 81 atoms): 25 to 118 s each on 16 vCPUs (AMD EPYC, Intel Xeon).", "rev-vdW-DF2 single point on a slab, with a search for lower electronic states, 3 runs (72 to 81 atoms): 15 to 378 s each on 16 vCPUs (AMD EPYC).", "r²SCAN+rVV10 single point on a slab, with a search for lower electronic states, 2 runs (72 to 81 atoms): 68 to 137 s each on 16 vCPUs (AMD EPYC).", "optB88-vdW single point on a slab, with a search for lower electronic states, 2 runs (72 to 81 atoms): 23 to 54 s each on 16 vCPUs (AMD EPYC).", "RPBE single point on a slab, with a search for lower electronic states, 2 runs (72 to 81 atoms): 22 to 31 s each on 16 vCPUs (AMD EPYC).", "rev-vdW-DF2 force constants of an adsorbate by finite differences in the DFT code, 2 runs (81 atoms): 342 to 521 s each on 16 vCPUs (AMD EPYC)."]}